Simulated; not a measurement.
{"formula": "Gd2MgIrO6", "space_group": "P2_1/c", "property": "dielectric response", "method": {"name": "PBEsol+U (U = 2.5 eV on Ir) perturbation theory, at 0 K, in its magnetic order", "program": "dft", "known_error": "In our tests of PBEsol on magnetic insulators, nearly all with a U, the electronic permittivity was typically 17% above the measured one (17 crystals, whose mean errors ran from 5 to 40%), and the static one typically 15% off, mostly too high, and at worst by about 43% (19, many measured at room temperature), but no tested crystal had a moment on a 4d or 5d metal."}, "notes": ["The indices and the reflectance, at normal incidence, hold well below the gap and above the vibrations, and the polarisability is by Clausius and Mossotti's relation. A single permittivity is a mean over directions, and the single index and the reflectance follow from the mean electronic permittivity. The principal indices are listed lowest first, and the birefringence is their spread.", "Tensors have x along a and y in the plane of a and b, and a Born tensor is that of the atom at its site's listed position, with a row for each direction of the field. An element's sites are numbered in the structure's order.", "The listed frequencies are harmonic, at Γ and transverse, with each degenerate set given once. Stability away from Γ wasn't calculated.", "The remaining notes are on the crystal's structure and ground state.", "The ground state's two gaps alone don't show whether spin–orbit coupling has inverted the bands.", "The magnetic orders were compared without spin–orbit coupling, which is strong on Ir, and can change which is lowest.", "r²SCAN can choose the wrong magnetic order, or give one to a crystal that really has none."], "caution": "Some of these results are doubtful; see the notes after them.", "values": {"static_permittivity": 20.7, "electronic_permittivity": 7.94, "ionic_permittivity": 12.7, "refractive_index": 2.82, "principal_refractive_indices": [2.549, 2.941, 2.946], "birefringence": 0.397, "reflectance_below_the_gap": 0.227, "electronic_polarisability_Å3_per_formula_unit": 19.3, "static_permittivity_tensor": [[18.8, 0, 0.5], [0, 20.1, 0], [0.5, 0, 23.1]], "electronic_permittivity_tensor": [[6.51, 0, -0.19], [0, 8.68, 0], [-0.19, 0, 8.63]], "born_charges_e": [{"site": "Gd", "mean": 4.16, "tensor": [[4.18, -0.01, -0.31], [-0.44, 4.32, 0.28], [0.1, 0.42, 3.98]]}, {"site": "Mg", "mean": 2.51, "tensor": [[2.35, -0.12, 0.36], [0.42, 2.59, 0.1], [-0.27, 0.02, 2.58]]}, {"site": "Ir", "mean": 3.18, "tensor": [[2.29, -0.93, 0.6], [-1.33, 3.48, 0.48], [0.05, 0.32, 3.77]]}, {"site": "O1", "mean": -2.39, "tensor": [[-2.2, -0.27, -0.55], [-0.29, -2.09, -0.02], [-0.52, 0.3, -2.87]]}, {"site": "O2", "mean": -2.21, "tensor": [[-2.41, 0.19, 0.02], [0.04, -2.15, -0.02], [0.3, 0, -2.08]]}, {"site": "O3", "mean": -2.4, "tensor": [[-1.9, -0.54, 0.36], [-0.55, -3.11, 0.44], [0.23, 0.62, -2.2]]}], "infrared_active_frequencies_cm-1": [69, 110, 116, 135, 137, 143, 146, 150, 165, 251, 280, 287, 297, 302, 311, 330, 331, 351, 351, 381, 394, 404, 413, 441, 443, 480, 481, 554, 561, 575, 575, 586, 609], "permittivity_that_each_adds": [0.02, 0.09, 0.81, 0.14, 1.86, 1.83, 0.59, 0.09, 1.1, 0.01, 0.77, 0.63, 0.48, 0.04, 0.07, 0.17, 0.14, 0.27, 0.09, 0.78, 0.1, 0.06, 0.54, 0.75, 0.07, 0.01, 0.01, 0.04, 0.46, 0.02, 0.24, 0.41, 0.04], "other_optical_frequencies_cm-1": [95, 99, 117, 120, 129, 157, 230, 241, 259, 279, 300, 322, 374, 386, 393, 418, 420, 465, 562, 574, 576, 628, 643, 676], "highest_polar_longitudinal_frequency_cm-1": 651}, "structure": {"cell": {"a": 5.354, "b": 5.706, "c": 9.354, "beta": 125.04}, "sites": [["Gd", "4e", 0.2704, 0.0707, 0.7475], ["Mg", "2a", 0, 0, 0], ["Ir", "2d", 0.5, 0, 0.5], ["O", "4e", 0.1426, 0.0354, 0.2529], ["O", "4e", 0.2466, 0.6988, 0.0569], ["O", "4e", 0.3719, 0.2024, 0.0562]], "relaxed_in": "r²SCAN", "starting_structure": "a calculated one from the Materials Project"}, "ground_state": {"method": "r²SCAN", "program": "dft", "energy_above_hull_meV_per_atom": 13, "magnetic_order": "ferrimagnetic", "kind_of_order_is_decided_in_this_method": false}, "notes_on_the_results": {"notes": ["Those differ slightly, which adds to the error of any difference between the runs, and can by itself fail a check.", "In r²SCAN the gap is under 0.3 eV, so the crystal was relaxed again in PBEsol+U, with a U of 2.5 eV on Ir. These results are for that crystal, and the structure that is given is the one from which it began. The new cell is 1.1% smaller, and its gap on the k-mesh is 0.37 eV.", "The k-mesh may be coarse for the vibrations. It wasn't refined further, since a small error in their forces would change the static permittivity by under 4%.", "The least direct gap is only 0.41 eV in PBEsol+U, whose gaps are usually too narrow, so the electronic permittivity and the figures that grow with it may be too large. In our tests r²SCAN's ε∞ was 7% above measurement in GaAs, but 29% in Cu₂O, whose band edge has d states.", "Of the 12.7 that the ions add to the mean permittivity, 1.86 comes from the vibration at 137 cm⁻¹ (kinetic energy 46% Ir and 44% Gd), 1.83 from that at 143 cm⁻¹ (46% Gd and 42% Ir) and 1.10 from that at 165 cm⁻¹ (49% Gd and 41% Ir). The lowest vibration that adds 0.1 or more is at 116 cm⁻¹ (46% Ir, 41% Gd and 13% O), and adds 0.81. The polar vibrations' mean frequency, weighted by what each adds and taken over inverse squares, is 182 cm⁻¹.", "The lowest optical vibration's kinetic energy is 71% Gd, 17% Ir and 11% O, and the highest one's 100% O.", "Spin–orbit coupling may invert the bands, and these values, which leave it out, could then be far off.", "With so narrow a gap the electronic permittivity can be far off.", "The structure's symmetry forbids piezoelectricity.", "A separate calculation in HSE06, on the structure that is given, gave a mean electronic permittivity of 4.82. HSE06 was usually the nearer to measurement in our tests on magnets, so this record's electronic permittivity and indices may be too high by more than its known error says. But with so narrow a gap HSE06's can be far off too.", "The remaining notes are on the crystal's structure and ground state.", "The magnetic order is undecided, since the lowest states are too close to rank with confidence.", "The gap depends on the order: in r²SCAN and on the same k-points, another state, with opposed spins and no net moment, has a gap that is 0.19 eV wider.", "Without a U, the gap in r²SCAN of a compound with moments on an open d shell can be several times too narrow."]}, "run_times": {"this_property": ["PBEsol+U single point, 9 runs (20 atoms, spin-polarised): from 11 s (24 k-points, light settings) to 19 s (36 k-points) on 4 vCPUs (AMD EPYC), summing to 2.1 min.", "PBEsol+U single point, 2 runs (20 atoms, spin-polarised): 18 s (192 k-points) and 21 s (168 k-points) on 16 vCPUs (AMD EPYC).", "PBEsol+U search for the lowest filling of the orbitals, 2 runs (20 atoms, 12 k-points, spin-polarised, light settings): 12 s to 2.1 min each on 4 vCPUs (AMD EPYC).", "PBEsol+U single point (20 atoms, 36 k-points, spin-polarised): 29 s on 4 vCPUs (AMD EPYC).", "PBEsol+U relaxation (20 atoms, 72 k-points, spin-polarised, 6 steps): 28 s on 16 vCPUs (AMD EPYC).", "PBEsol+U single point with band energies, 3 runs (20 atoms, 168 k-points, spin-polarised): from 23 s (bands at 55 k-points) to 32 s (bands at 168 k-points) on 16 vCPUs (AMD EPYC), summing to 81 s.", "PBEsol+U DFPT Γ-point phonons, permittivity and Born charges with their ground state (20 atoms, 168 k-points, further k-points of its own for the field's response, spin-polarised): 7.2 min on 16 vCPUs (AMD EPYC).", "Together these used 2.9 vCPU-hours."]}}